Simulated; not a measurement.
{"formula": "Ba3MnSb2O9", "space_group": "P-3m1", "property": "Mössbauer parameters", "of": {"nucleus": "121Sb"}, "method": {"name": "r²SCAN", "program": "dft", "known_error": "In our tests its isomer shifts missed 16 measured ones by 0.5 mm/s on average, and its quadrupole couplings missed 83 measured ones of various elements, three of them Sb's, by 10% in the median."}, "notes": ["The parameters are for atoms at rest. Velocities are for the γ ray of 37.13 keV. They are calculated without the U, on the structure and in the magnetic order that r²SCAN+U gave. The coupling is eQVzz, for the ground level's tabulated quadrupole moment Q of −543 mb (Stone, IAEA, INDC(NDS)-0833, 2021).", "The hyperfine field rests on the calculated magnetic order, leaves out its orbital and dipolar parts, and isn't given as a value. At Sb in Pd₂MnSb it was 15% too large (Phys. Rev. C 13, OSTI 7362589).", "The isomer shift is against InSb, from the density at the nucleus by a straight line that is fitted to the measured shifts of 16 sites. In our tests that line put InSb itself at +0.47 mm/s, and not at zero. How well it ranks similar crystals hasn't been tested.", "Spin–orbit coupling is left out, which can move the gradients at and beside Sb. In our tests it moved some heavy elements' by next to nothing, and Bi's in Bi₂Se₃ by over half.", "The gradients are those of the magnetic state, whose order, uneven filling of the orbitals or slight distortion can give a site a gradient or an asymmetry that the structure's symmetry forbids.", "The remaining notes are on the crystal's structure and ground state.", "A non-collinear magnetic order, of which none was calculated, may be lower.", "In our tests on oxides of divalent Mn or Ni, the gap in r²SCAN with a U was mostly too narrow, by up to 1.8 eV.", "r²SCAN+U can choose the wrong magnetic order, or give one to a crystal that really has none."], "caution": "Some of these results are doubtful; see the notes after them.", "structure": {"cell": {"a": 5.817, "c": 7.161}, "sites": [["Ba", "1a", 0, 0, 0], ["Ba", "2d", "1/3", "2/3", 0.3432], ["Mn", "1b", 0, 0, 0.5], ["Sb", "2d", "1/3", "2/3", 0.8299], ["O", "3e", 0.5, 0, 0], ["O", "6i", 0.172, 0.828, 0.6796]], "relaxed_in": "r²SCAN+U (U = 1.7 eV on Mn)", "starting_structure": "a calculated one from the Alexandria database"}, "values": {"sites": {"Sb": {"isomer_shift_mm_per_s": 6.92, "quadrupole_coupling_mm_per_s": -2.2, "Vzz_1e21_V_per_m2": 5.02, "asymmetry": 0.02, "Vzz_axis": "along c", "contact_hyperfine_field_T": null}}}, "ground_state": {"method": "r²SCAN+U", "program": "dft", "energy_above_hull_meV_per_atom": 0, "magnetic_order": "antiferromagnetic"}, "notes_on_the_results": {"notes": ["At Sb, a coarser mesh of k-points changes the quadrupole coupling by 0.13 mm/s.", "At Sb the calculation gives a contact hyperfine field of size 23.2 T.", "By Löwdin's projections, Sb's valence shell holds 0.98 s and 1.78 p electrons, of which the p orbital along the axis of Vzz holds 0.59 electrons, and the two across it 0.60 each on average. These counts move charge from anions to cations, so they compare only between sites with like neighbours, and to about 0.03 electron. In our tests an imbalance of under 0.2 electron followed the gradient poorly. In a few test crystals an s electron was worth about −19 mm/s of shift, and a p electron +1.", "The remaining notes are on the crystal's structure and ground state.", "The electrons with a U may settle in several states, and this is the lowest that a search found in this cell."]}, "run_times": {"this_property": ["r²SCAN single point, 3 runs (30 atoms, spin-polarised): from 18 s (24 k-points) to 1.8 min (240 k-points) on 16 vCPUs (AMD EPYC), summing to 3.4 min.", "r²SCAN single point with electric field gradients, 2 runs (30 atoms, spin-polarised): 56 s (135 k-points) and 1.7 min (270 k-points) on 16 vCPUs (AMD EPYC).", "Together these used 97 vCPU-minutes."]}}